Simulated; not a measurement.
{"formula": "SrMo2O5(SeO3)2", "space_group": "P-1", "property": "orbital make-up of the electronic states", "method": {"name": "r²SCAN+rVV10, with Löwdin's projections of the states", "program": "our DFT code", "known_error": "In our tests on 61 crystals, our DFT code and VASP agreed within 0.05 eV on a centre and 1 point on a share nine times in ten, but another choice of orbitals often changes a share by 10 to 60% of itself, and typically moves a centre by 0.1 eV, or by 0.3 for an early metal's d and 0.7 for a metal's p."}, "notes": ["Our DFT code projects the states on free atoms' orbitals, made orthogonal by Löwdin's method, and our own script averages over energy, so counts and shares are approximate.", "A shell's centre is the mean energy of the middle 80% of its filled states, over all its element's atoms, and its marks are the means around their 10% and 90% points. Its count includes its share of the bonds, so a formally empty shell has one too.", "What a shell has below the lowest energy that is counted, as in the 2s bands of N, O and F, is left out, so its count can be short.", "Energies are from the valence-band top, and states are counted down to −12 eV. A shell may have gaps between its marks, so its centre is a mean and needn't be a level. Weight in a distant band can pull a mark far out, and the centre too.", "The shares of the highest filled and the lowest empty state are means over any states that are degenerate with them. Those within 0.3 eV can differ, since a flatter band nearby can outweigh that state.", "The rest of the states lies in shells that aren't named, such as most elements' outer s, or in no orbital, as between the atoms. Most metals' empty p shells aren't projected on, so their neighbours' counts and shares take in part of that weight.", "The empty d shell of Sr is projected on for the shares, and not for the counts.", "The d shell of Sr is wide enough to take in part of the neighbours' states, so its weight in the filled states can be too high.", "These states are calculated without spin–orbit coupling, which would split Se 4p.", "The remaining notes are on the crystal's structure and ground state.", "The gap in r²SCAN+rVV10 is typically 20 to 30% too narrow, by our tests."], "structure": {"cell": {"a": 7.782, "b": 8.14, "c": 8.801, "alpha": 83.16, "beta": 65.33, "gamma": 66.4}, "sites": [["Sr", "2i", 0.0748, 0.2241, 0.4748], ["Mo", "2i", 0.2232, 0.9664, 0.0503], ["Mo", "2i", 0.2301, 0.3736, 0.8031], ["Se", "2i", 0.256, 0.5508, 0.1455], ["Se", "2i", 0.2687, 0.7699, 0.6843], ["O", "2i", 0.0984, 0.5217, 0.0647], ["O", "2i", 0.1063, 0.9027, 0.8713], ["O", "2i", 0.1199, 0.7809, 0.1948], ["O", "2i", 0.14, 0.6293, 0.7153], ["O", "2i", 0.1703, 0.4846, 0.3384], ["O", "2i", 0.1864, 0.8967, 0.5476], ["O", "2i", 0.2335, 0.1691, 0.9248], ["O", "2i", 0.2598, 0.0296, 0.2091], ["O", "2i", 0.2769, 0.2803, 0.6176], ["O", "2i", 0.4506, 0.802, 0.9293], ["O", "2i", 0.4537, 0.3881, 0.7779]], "relaxed_in": "r²SCAN+rVV10", "starting_structure": "a measured one from the Crystallography Open Database"}, "values": {"filled_shells": {"Mo 4d": {"electrons_per_atom": 3.4, "centre_eV": -4.08, "lower_mark_eV": -5.9, "upper_mark_eV": -2.5}, "Se 4p": {"electrons_per_atom": 2.1, "centre_eV": -4.7, "lower_mark_eV": -6.6, "upper_mark_eV": -1.2}, "O 2p": {"electrons_per_atom": 4.8, "centre_eV": -2.53, "lower_mark_eV": -5.6, "upper_mark_eV": -0.7}}, "shares_within_0.3_eV_of_the_valence_band_top_percent": {"O 2p": 75, "Se 4p": 11, "Sr 4d": 1, "Mo 4d": 1, "the rest": 12}, "shares_within_0.3_eV_of_the_conduction_band_bottom_percent": {"Mo 4d": 60, "O 2p": 31, "Se 4p": 3, "Sr 4d": 1, "the rest": 4}, "shares_of_the_highest_filled_state_percent": {"O 2p": 74, "Se 4p": 12, "Sr 4d": 1, "Mo 4d": 1, "the rest": 11}, "shares_of_the_lowest_empty_state_percent": {"Mo 4d": 61, "O 2p": 28, "Se 4p": 4, "Sr 4d": 1, "the rest": 5}}, "ground_state": {"method": "r²SCAN+rVV10", "program": "our DFT code", "energy_above_hull_meV_per_atom": 0, "magnetic_order": "none"}, "run_times": {"this_property": ["Our DFT code, r²SCAN+rVV10 single point with density of states, 2 runs (32 atoms, 4×4×4 k-mesh, 504-point k-mesh for the density of states): 2.2 to 2.4 min each on 16 vCPUs (AMD EPYC).", "Of these, the runs added for the analysis of the shells (methods run: r²SCAN+rVV10) used 38 vCPU-minutes.", "Of these, the runs added for the analysis of the band edges (methods run: r²SCAN+rVV10) used 36 vCPU-minutes.", "A calculation may also rest on runs that weren't added for it."]}}